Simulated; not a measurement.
{"formula": "Sr2SnSbAs", "space_group": "P2_1/m", "property": "band gap", "method": {"name": "HSE06, without phonons or spin–orbit coupling, but for the values that name the coupling", "program": "dft", "known_error": "In our tests on 27 semiconductors to which it gave under 1 eV, HSE06 missed the measured gap by 0.2 eV on average."}, "notes": ["HSE06's band edges were sought on its k-mesh, at points where the ground state's bands lie at or near their edges, and where its own levels pointed to a narrower gap. So a place that symmetry doesn't fix is usually taken from those bands, and is only rough.", "The change that spin–orbit coupling makes to the gap is from HSE06 made self-consistent with it.", "In our tests on 16 gaps under 4 eV, HSE06 with the coupling was 0.2 eV narrower than measured on average, and it can be 1 eV narrower in an ionic crystal.", "Coordinates of k are in the reciprocal axes of the conventional cell."], "values": {"band_gap_eV": 0.73, "gap_type": "indirect", "valence_top_at": "Γ", "conduction_bottom_at": "zone-boundary point k = (0.5, 0, 0)", "least_direct_gap_eV": 1.07, "least_direct_gap_at": "near k = (0.37, 0, −0.07)", "band_gap_with_spin_orbit_eV": 0.66, "least_direct_gap_with_spin_orbit_eV": 1.03}, "structure": {"cell": {"a": 7.05, "b": 4.49, "c": 11.239, "beta": 107.03}, "sites": [["Sr", "2e", 0.1617, 0.25, 0.379], ["Sr", "2e", 0.7778, 0.25, 0.019], ["Sn", "2e", 0.3398, 0.25, 0.7783], ["Sb", "2e", 0.6613, 0.25, 0.3838], ["As", "2e", 0.9781, 0.25, 0.8165]], "relaxed_in": "r²SCAN+rVV10", "starting_structure": "a calculated one from the Alexandria database"}, "ground_state": {"method": "r²SCAN+rVV10", "program": "dft", "energy_above_hull_meV_per_atom": 70, "band_gap_eV": 0.52, "band_gap_with_spin_orbit_eV": 0.47, "magnetic_order": "none"}, "run_times": {"this_property": ["HSE06 single point with band energies, 2 runs (10 atoms): 11 s (12 k-points, bands at 2 k-points) and 26 s (50 k-points, bands at 9 k-points) on 16 vCPUs (AMD EPYC).", "HSE06+SOC single point with band energies (10 atoms, 12 k-points, bands at 2 k-points): 59 s on 16 vCPUs (AMD EPYC).", "Together these used 26 vCPU-minutes."]}}